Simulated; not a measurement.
{"formula": "C4H14Cl4HgN2", "space_group": "P2_1/c", "property": "relaxed structure and formation energy", "method": {"name": "r²SCAN+rVV10", "program": "dft", "known_error": "On molecular and organic crystals with hydrogen in our tests, none with a Hubbard U, it put 14 formation energies 0.1 eV per atom below their measured enthalpies, and made volumes 5% too small, on average. Its competing phases and elements may have used any of our builds. Put on one zero, their energies agreed within 0.13 meV per atom in nine of ten, but about one magnetic run in fifty ended in another state."}, "notes": ["The values with spin–orbit coupling rest on a further run, with no atom moved. All the others leave it out.", "The hull is built from a list of measured and predicted phases of these elements, in the same method. Most of those were relaxed by a learned potential and then loosely by DFT, which in a few left the potential's cell as it was.", "The formation energy leaves out zero-point energy, which matters with so much hydrogen, and in our tests those of compounds rich in N–H bonds lay 0.06 to 0.19 eV per atom below their measured enthalpies.", "An organic compound can lie far above the hull and still keep, since its bonds change only over high barriers.", "The groups are judged by their atoms' distances, and leave out bonds to metals.", "A label such as H1 counts that element's sites, in the structure's order.", "Our list of phases has no other structure of this formula, so none was compared.", "The gap in r²SCAN+rVV10 is typically 20 to 30% too narrow, by our tests."], "values": {"formation_energy_eV_per_atom": -0.473, "energy_above_hull_meV_per_atom": 45, "cohesive_energy_eV_per_atom": 3.64, "band_gap_eV": 2.6, "gap_is_direct": false, "least_direct_gap_eV": 2.68, "density_g_per_cm3": 2.68, "volume_Å3_per_atom": 10.73, "magnetic_order": "none", "formation_energy_with_spin_orbit_eV_per_atom": -0.472, "band_gap_with_spin_orbit_eV": 2.56, "least_direct_gap_with_spin_orbit_eV": 2.64, "covalent_groups_of_non_metals_per_formula_unit": {"C4H14N2": 1}, "dimensions_of_bonding": 2, "is_polar": false, "nearest_neighbours_Å": {"N–H": 1.03, "H–C": 1.09, "H–Cl": 2.2, "Hg–Cl": 2.49}, "neighbours": {"N": "3 H at 1.03 Å and 1 C at 1.49 Å", "H1 and H2": "1 N at 1.03 Å, facing 1 Cl at 2.26 to 2.44 Å (N–H···Cl 142 to 161°)", "H3": "1 N at 1.03 Å, facing 1 Cl at 2.20 Å (N–H···Cl 161°)", "H4, H5, H6 and H7": "1 C at 1.09 Å", "Hg": "6 Cl (2 at 2.49, 2 at 2.77 and 2 at 2.80 Å)", "C1": "2 H at 1.09 Å (109° apart), 1 N at 1.49 Å and 1 C at 1.51 Å (N–C–C 112°)", "C2": "2 H at 1.09 Å (107° apart) and 2 C at 1.51 and 1.52 Å (C–C–C 114°)", "Cl1": "1 H at 2.26 Å (bonded to another atom) and 2 Hg at 2.77 and 2.80 Å (Hg–Cl–Hg 165°)", "Cl2": "1 H at 2.20 Å (bonded to another atom) and 1 Hg at 2.49 Å"}, "lowest_mixture_of_other_formulas": [{"formula": "NH4Cl", "space_group": "P-43m", "share_of_atoms": 0.48, "formation_energy_eV_per_atom": -0.706, "structure_is_from": "the Materials Project"}, {"formula": "CH4", "space_group": "I-43m", "share_of_atoms": 0.3, "formation_energy_eV_per_atom": -0.258, "structure_is_from": "the Materials Project"}, {"formula": "HgCl2", "space_group": "Pnma", "share_of_atoms": 0.12, "formation_energy_eV_per_atom": -0.845, "structure_is_from": "the Materials Project"}, {"formula": "C", "share_of_atoms": 0.1}], "energy_above_that_mixture_meV_per_atom": 45}, "measured": ["Measured at an unlisted temperature: a = 9.082 Å, b = 7.720 Å, c = 7.996 Å and β = 102.91° (Amami et al., Acta Crystallographica E, 2002; COD 2201545). The relaxed volume is 1.9% smaller. In the measured cell, the relaxed fractional coordinates put every atom but H within 0.09 Å of its measured place, and every H within 0.27 Å. A measured place of H is often rough, above all where it was found with X-rays, which hardly see H and put it too near the atom that it is bonded to.", "Measured: volume 10.93 Å³/atom (293 K, diffraction)."], "structure": {"cell": {"a": 9.042, "b": 7.656, "c": 7.957, "beta": 103.21}, "sites": [["N", "4e", 0.2199, 0.0356, 0.5626], ["H", "4e", 0.1494, 0.045, 0.6469], ["H", "4e", 0.1601, 0.5249, 0.9519], ["H", "4e", 0.2445, 0.163, 0.5352], ["H", "4e", 0.3176, 0.6957, 0.1699], ["H", "4e", 0.4006, 0.6428, 0.8958], ["H", "4e", 0.4141, 0.5044, 0.2605], ["H", "4e", 0.4498, 0.181, 0.4242], ["Hg", "2a", 0, 0, 0], ["C", "4e", 0.3586, 0.5683, 0.1401], ["C", "4e", 0.4633, 0.5858, 0.0174], ["Cl", "4e", 0.0389, 0.7346, 0.7711], ["Cl", "4e", 0.2789, 0.0521, 0.0587]], "relaxed_in": "r²SCAN+rVV10", "before_relaxation": {"source": "a measured one from the Crystallography Open Database", "space_group": "P2_1/c", "cell": {"a": 9.082, "b": 7.72, "c": 7.996, "beta": 102.91}, "sites": [["N", "4e", 0.2203, 0.0275, 0.5684], ["H", "4e", 0.1559, 0.0159, 0.6367], ["H", "4e", 0.1799, 0.5175, 0.9659], ["H", "4e", 0.2396, 0.1394, 0.5568], ["H", "4e", 0.3391, 0.6785, 0.1818], ["H", "4e", 0.4032, 0.6259, 0.9091], ["H", "4e", 0.4164, 0.5011, 0.2442], ["H", "4e", 0.4588, 0.1674, 0.44], ["Hg", "2a", 0, 0, 0], ["C", "4e", 0.3626, 0.5643, 0.1443], ["C", "4e", 0.4633, 0.5824, 0.0167], ["Cl", "4e", 0.0399, 0.7326, 0.7742], ["Cl", "4e", 0.2697, 0.0551, 0.0535]]}}, "notes_on_the_results": {"notes": ["DFT reaches this structure both by itself and after a learned potential has taken the relaxation's first steps. No distortion of lower symmetry was looked for, except any that an order of spins or orbitals brings, so the crystal may be unstable against one.", "Through its 6 Cl, Hg shares corners with 4 Hg (Hg–Cl–Hg 165°). That count leaves out N and C.", "The strongest bonds, judged by their lengths, form layers and separate C₄H₁₄N₂ groups, and the shortest contact between those is H–H at 2.17 Å. That joins two of one kind of part, and not parts of different kinds. Between atoms other than H it is N–Cl at 3.20 Å.", "The formation energy is relative to N₂ molecules, H₂ molecules, solid Hg, graphite and Cl₂ molecules.", "The relaxed crystal is itself among the listed phases, and the Materials Project or the COD lists a sample in its space group.", "No moments survive from a start with parallel spins.", "The band gap is indirect, from the zone-boundary point k = (0.5, 0, 0) to Γ. The least direct gap lies at Γ. Here k is in the reciprocal axes of the conventional cell."]}, "run_times": {"relaxation_and_ground_state": ["The learned potential PET-MAD, first guess at the structure, which DFT may not use (50 atoms): 15 s on 4 vCPUs (Intel Xeon).", "r²SCAN+rVV10 single point, 3 runs (50 atoms): from 8 s (18 k-points) to 13 s (3×3×3 k-mesh, spin-polarised) on 16 vCPUs (AMD EPYC), summing to 33 s.", "r²SCAN+rVV10 relaxation, 3 runs (50 atoms): from 16 s (18 k-points, 8 steps) to 30 s (3×3×3 k-mesh, 11 steps) on 16 vCPUs (AMD EPYC), summing to 73 s.", "r²SCAN+rVV10 single point with band energies, 2 runs (50 atoms, 3×3×3 k-mesh): 15 s (bands at 25 k-points) and 16 s (bands at 55 k-points) on 16 vCPUs (AMD EPYC).", "r²SCAN+rVV10+SOC single point with band energies (50 atoms, 18 k-points, bands at 13 k-points): 27 s on 16 vCPUs (AMD EPYC).", "Together these used 45 vCPU-minutes."]}}